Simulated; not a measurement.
{"formula": "Mg2PBr", "space_group": "R-3m", "property": "band gap", "method": {"name": "HSE06, without phonons or spin–orbit coupling, but for the values that name the coupling", "program": "dft", "known_error": "In our tests on 150 semiconductors to which it gave 1 to 4 eV, HSE06 missed the measured gap by 0.3 eV on average, and was up to about 1 eV too narrow in ionic ones."}, "notes": ["Coordinates of k are in the reciprocal axes of the conventional cell."], "values": {"band_gap_eV": 1.86, "gap_type": "indirect", "valence_top_at": "Γ", "conduction_bottom_at": "zone-boundary point k = (0, 0.5, 1)", "least_direct_gap_eV": 2.25, "least_direct_gap_at": "Γ", "band_gap_with_spin_orbit_eV": 1.84}, "structure": {"cell": {"a": 3.916, "c": 19.484}, "sites": [["Mg", "6c", 0, 0, 0.272], ["P", "3a", 0, 0, 0], ["Br", "3b", 0, 0, 0.5]], "relaxed_in": "r²SCAN", "starting_structure": "a calculated one from the Alexandria database"}, "ground_state": {"method": "r²SCAN", "program": "dft", "energy_above_hull_meV_per_atom": 81, "band_gap_eV": 1.64, "magnetic_order": "none"}, "notes_on_the_results": {"notes": ["The gap with spin–orbit coupling is HSE06's, less the 0.02 eV that the coupling takes from the gap in r²SCAN on this structure."]}, "run_times": {"this_property": ["HSE06 single point with band energies (4 atoms, 108 k-points, bands at 1 k-point): 8 s on 16 vCPUs (Intel Xeon).", "r²SCAN+SOC single point with band energies (4 atoms, 108 k-points, with a search for the band edges over many further k-points): 3 s on 16 vCPUs (Intel Xeon).", "Together these used 2.9 vCPU-minutes.", "Of these, the runs added for a study of the band edges with spin–orbit coupling (methods run: r²SCAN+SOC) used 48 vCPU-seconds.", "A calculation may also rest on runs that weren't added for it."]}}